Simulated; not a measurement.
{"formula": "Ru2Si3", "space_group": "P-4c2", "property": "piezoelectric response", "method": {"name": "r²SCAN, from the Berry phases and stresses of strained cells, the Born charges and the vibrations at Γ, at 0 K", "program": "dft", "known_error": "In our tests of r²SCAN on three crystals like wurtzite, d₃₃ was 2 to 20% from the measured one, and a soft crystal's coefficients, or those whose electrons' and atoms' parts largely cancel, can be much further off."}, "notes": ["The coefficients are the independent ones of one domain, in Voigt's notation, with x along a and y in the plane of a and b. e is for a held strain, and d for a free crystal. Both change sign in the inverted crystal.", "The remaining notes are on the crystal's structure and ground state.", "A real form can lie above another if it is made at high pressure or temperature. DFT can also misrank two forms, as r²SCAN puts rutile above anatase, and hcp Co above bcc.", "In an intermetallic compound, boride, carbide or silicide of a transition metal, the gap in r²SCAN can be too wide as well as too narrow."], "structure": {"cell": {"a": 5.568, "c": 8.861}, "sites": [["Ru", "2a", 0, 0, 0.25], ["Ru", "2d", 0.5, 0.5, 0], ["Ru", "4i", 0, 0.5, 0.1275], ["Si", "4e", 0.3286, 0.3286, 0.25], ["Si", "8j", 0.1443, 0.2963, 0.907]], "relaxed_in": "r²SCAN", "starting_structure": "a calculated one from the Materials Project"}, "values": {"largest_longitudinal_e_C_per_m2": 2.24, "largest_longitudinal_d_pC_per_N": 9.6, "largest_shear_d_pC_per_N": 34.4, "size_of_hydrostatic_d_pC_per_N": 0.0, "largest_longitudinal_g_mV_m_per_N": 10.4, "largest_thickness_coupling_k2_percent": 1.5, "largest_shear_thickness_coupling_k2_percent": 4.8, "largest_clamped_film_e31f_C_per_m2": 3.83, "largest_harvesting_figure_GPa": 12.5, "e_C_per_m2": {"e15": 0.99, "e31": 3.83}, "d_pC_per_N": {"d15": 7.7, "d31": 17.2}, "elastic_constants_GPa": {"C11": 371, "C12": 149, "C13": 140, "C33": 352, "C44": 128, "C66": 120}}, "ground_state": {"method": "r²SCAN", "program": "dft", "energy_above_hull_meV_per_atom": 27, "magnetic_order": "none"}, "notes_on_the_results": {"notes": ["The longitudinal e is largest in size along (x, y, z) = (0.82, 0.00, 0.58), at +2.24 C/m². Of that, −0.02 comes from the electrons with the atoms held, and +2.26 from the atoms' shifts, to which the vibration at 84 cm⁻¹ (86% Si and 14% Ru, by kinetic energy) gives +1.46.", "A plate's most nearly longitudinal thickness vibration has a coupling k² of up to 1.5%, with the plate's normal along (x, y, z) = (0.84, 0.00, 0.54). Along it, the static permittivity with the cell held is 99.9, and the stiffness against stretching is 380 GPa. A shear thickness vibration's k² is up to 4.8%, with the normal along (x, y, z) = (0.54, 0.54, 0.64). Its motion is along (x, y, z) = (0.71, −0.71, 0.00), with an e of 2.37 C/m² in size and a stiffness at zero field of 118 GPa. The static permittivity along that normal is 107.", "In a film that its substrate holds in the plane, the transverse coefficient e₃₁,f, which is the charge on its faces for a stretch in the plane, is up to 3.83 C/m² in size, with the film's normal along c. With that normal, e₃₁,f is −3.83 C/m² for a stretch along (x, y, z) = (0.00, 1.00, 0.00), against +3.83 for one across that. Of the −3.83, −0.07 comes from the electrons with the atoms held, and −3.76 from the atoms' shifts, which follow the vibration at 84 cm⁻¹ (86% Si and 14% Ru, by kinetic energy). The harvesting figure e₃₁,f²/ε is up to 12.5 GPa, with the normal along (x, y, z) = (0.59, 0.00, 0.81), where e₃₁,f is 3.72 C/m² in size and the film's relative permittivity is 125.", "In size, the largest longitudinal d is 9.6 pC/N, along (x, y, z) = (0.82, 0.00, 0.58). The largest voltage coefficient g of a plate with electrodes on its faces, which is d over the free crystal's permittivity, both along its normal, is 10.4 mV m/N, along (x, y, z) = (0.87, 0.00, 0.49). The largest shear coefficient of any cut is 34.4 pC/N in size, with the field along c, and the shear in the plane normal to the field. The crystal isn't polar, so an equal pressure on all sides gives no polarisation.", "The remaining notes are on the crystal's structure and ground state.", "The crystal lies 27 meV per atom above another structure of this formula, one from the Materials Project in space group Pbcn."]}, "run_times": {"this_property": ["r²SCAN DFPT Γ-point phonons, permittivity and Born charges with their ground state (20 atoms, 150 k-points, further k-points of its own for the field's response): 11 min on 4 vCPUs (Intel Xeon 6975P-C).", "r²SCAN DFPT Γ-point phonons with their ground state (20 atoms, 576 k-points): 4.0 min on 16 vCPUs (AMD EPYC).", "r²SCAN single point with Berry-phase polarisation (20 atoms, 320 k-points): 78 s on 4 vCPUs (Intel Xeon Platinum 8259CL).", "r²SCAN single point with Berry-phase polarisation, 4 runs (20 atoms, 320 k-points): 16 to 30 s each on 16 vCPUs, summing to 92 s.", "Together these used 2.3 vCPU-hours."]}}